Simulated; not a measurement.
{"formula": "Sr3TiV2O9", "space_group": "C2", "property": "infrared spectrum", "method": {"name": "r²SCAN+U (U = 1.4 eV on Ti and 1 eV on V), from the harmonic vibrations at Γ and the Born charges, with those charges from Berry phases, and with the electronic permittivity in HSE06", "program": "dft", "known_error": "In our tests of r²SCAN on 200 measured infrared and Raman lines of 41 crystals, half of the frequencies were within 1.6% and nine in ten within 7%, soft ones worst, but no intensity was compared with a measurement; none of those tests was on a magnet."}, "notes": ["In our tests HSE06's electronic permittivity was 5% below the measured one in MnO, and 7 to 25% below PBEsol+U's in four oxides.", "By symmetry, the optical modes are 20A + 22B, seen in both Raman and infrared spectra.", "Only a few kinds of bond are examined in naming a mode's motion, so it may also stretch others.", "The lines are at their harmonic, transverse frequencies. Stability away from Γ wasn't calculated. Intensities are areas, averaged over directions and for a mole of the formula as it's written. A relative one has the largest as 100. Brackets give the direction of the field that is absorbed. Only the main shares of the kinetic energy are given.", "The remaining notes are on the crystal's structure and ground state.", "r²SCAN+U can choose the wrong magnetic order, or give one to a crystal that really has none.", "A U can give moments to a compound with one d electron that really has none, as it does the metal SrVO₃, and VO₂, whose ions really pair.", "With a U, an order of the d orbitals can distort a crystal far more than it really does."], "structure": {"cell": {"a": 9.55, "b": 5.457, "c": 6.714, "beta": 90.93}, "sites": [["Sr", "2a", 0, 0, 0], ["Sr", "4c", 0.1663, 0.5008, 0.3333], ["Ti", "2b", 0, 0.9963, 0.5], ["V", "4c", 0.1662, 0.5019, 0.8354], ["O", "2a", 0, 0.4944, 0], ["O", "4c", 0.0849, 0.7584, 0.6698], ["O", "4c", 0.088, 0.2653, 0.6681], ["O", "4c", 0.1639, 0.0075, 0.3325], ["O", "4c", 0.2491, 0.7303, 0.0007]], "relaxed_in": "r²SCAN+U (U = 1.4 eV on Ti and 1 eV on V)", "starting_structure": "a calculated one from the Alexandria database"}, "values": {"infrared_active_lines": 42, "strongest_line_cm-1": 256, "its_intensity_km_per_mol": 5570, "total_intensity_km_per_mol": 29054, "highest_polar_longitudinal_frequency_cm-1": 826, "lines": [{"frequency_cm-1": 114, "symmetry": "A (∥ b)", "relative_intensity": 14, "raman_active": true, "kinetic_energy": "Sr 84%"}, {"frequency_cm-1": 118, "symmetry": "B (⊥ b)", "relative_intensity": 12, "raman_active": true, "kinetic_energy": "Sr 66%, O 29%"}, {"frequency_cm-1": 124, "symmetry": "A (∥ b)", "relative_intensity": 0, "raman_active": true, "kinetic_energy": "Sr 84%"}, {"frequency_cm-1": 126, "symmetry": "B (⊥ b)", "relative_intensity": 2, "raman_active": true, "kinetic_energy": "Sr 84%"}, {"frequency_cm-1": 127, "symmetry": "B (⊥ b)", "relative_intensity": 46, "raman_active": true, "kinetic_energy": "O 57%, Sr 39%"}, {"frequency_cm-1": 129, "symmetry": "A (∥ b)", "relative_intensity": 3, "raman_active": true, "kinetic_energy": "Sr 92%"}, {"frequency_cm-1": 131, "symmetry": "B (⊥ b)", "relative_intensity": 2, "raman_active": true, "kinetic_energy": "Sr 92%"}, {"frequency_cm-1": 145, "symmetry": "A (∥ b)", "relative_intensity": 36, "raman_active": true, "kinetic_energy": "O 57%, Sr 40%"}, {"frequency_cm-1": 148, "symmetry": "B (⊥ b)", "relative_intensity": 9, "raman_active": true, "kinetic_energy": "O 78%, Sr 19%"}, {"frequency_cm-1": 153, "symmetry": "B (⊥ b)", "relative_intensity": 17, "raman_active": true, "kinetic_energy": "O 65%, Sr 29%"}, {"frequency_cm-1": 154, "symmetry": "A (∥ b)", "relative_intensity": 0, "raman_active": true, "kinetic_energy": "O 85%"}, {"frequency_cm-1": 159, "symmetry": "A (∥ b)", "relative_intensity": 0, "raman_active": true, "kinetic_energy": "O 68%, Sr 22%"}, {"frequency_cm-1": 160, "symmetry": "B (⊥ b)", "relative_intensity": 10, "raman_active": true, "kinetic_energy": "O 47%, Sr 40%"}, {"frequency_cm-1": 165, "symmetry": "A (∥ b)", "relative_intensity": 0, "raman_active": true, "kinetic_energy": "O 91%"}, {"frequency_cm-1": 168, "symmetry": "B (⊥ b)", "relative_intensity": 2, "raman_active": true, "kinetic_energy": "O 76%, Sr 15%"}, {"frequency_cm-1": 196, "symmetry": "B (⊥ b)", "relative_intensity": 61, "raman_active": true, "kinetic_energy": "O 33%, V 32%, Ti 23%"}, {"frequency_cm-1": 206, "symmetry": "A (∥ b)", "relative_intensity": 68, "raman_active": true, "kinetic_energy": "O 38%, V 31%, Ti 23%"}, {"frequency_cm-1": 256, "symmetry": "B (⊥ b)", "relative_intensity": 100, "raman_active": true, "kinetic_energy": "O 41%, V 38%, Ti 19%", "motion": "stretches V–O"}, {"frequency_cm-1": 281, "symmetry": "A (∥ b)", "relative_intensity": 10, "raman_active": true, "kinetic_energy": "O 92%"}, {"frequency_cm-1": 286, "symmetry": "B (⊥ b)", "relative_intensity": 12, "raman_active": true, "kinetic_energy": "O 92%"}, {"frequency_cm-1": 299, "symmetry": "A (∥ b)", "relative_intensity": 4, "raman_active": true, "kinetic_energy": "O 97%"}, {"frequency_cm-1": 341, "symmetry": "A (∥ b)", "relative_intensity": 1, "raman_active": true, "kinetic_energy": "V 69%, O 27%"}, {"frequency_cm-1": 352, "symmetry": "B (⊥ b)", "relative_intensity": 0, "raman_active": true, "kinetic_energy": "Ti 39%, O 37%, V 21%"}, {"frequency_cm-1": 358, "symmetry": "A (∥ b)", "relative_intensity": 0, "raman_active": true, "kinetic_energy": "V 68%, O 21%"}, {"frequency_cm-1": 360, "symmetry": "B (⊥ b)", "relative_intensity": 2, "raman_active": true, "kinetic_energy": "V 67%, O 20%"}, {"frequency_cm-1": 375, "symmetry": "A (∥ b)", "relative_intensity": 0, "raman_active": true, "kinetic_energy": "O 39%, V 33%, Ti 28%"}, {"frequency_cm-1": 380, "symmetry": "B (⊥ b)", "relative_intensity": 2, "raman_active": true, "kinetic_energy": "V 37%, O 32%, Ti 30%"}, {"frequency_cm-1": 408, "symmetry": "A (∥ b)", "relative_intensity": 0, "raman_active": true, "kinetic_energy": "O 84%"}, {"frequency_cm-1": 423, "symmetry": "B (⊥ b)", "relative_intensity": 0, "raman_active": true, "kinetic_energy": "O 85%"}, {"frequency_cm-1": 427, "symmetry": "A (∥ b)", "relative_intensity": 0, "raman_active": true, "kinetic_energy": "O 82%"}, {"frequency_cm-1": 430, "symmetry": "B (⊥ b)", "relative_intensity": 0, "raman_active": true, "kinetic_energy": "O 85%"}, {"frequency_cm-1": 465, "symmetry": "B (⊥ b)", "relative_intensity": 0, "raman_active": true, "kinetic_energy": "O 83%"}, {"frequency_cm-1": 471, "symmetry": "A (∥ b)", "relative_intensity": 0, "raman_active": true, "kinetic_energy": "O 84%, V 15%"}, {"frequency_cm-1": 529, "symmetry": "B (⊥ b)", "relative_intensity": 6, "raman_active": true, "kinetic_energy": "O 86%", "motion": "stretches V–O"}, {"frequency_cm-1": 531, "symmetry": "A (∥ b)", "relative_intensity": 1, "raman_active": true, "kinetic_energy": "O 96%", "motion": "stretches V–O and Ti–O"}, {"frequency_cm-1": 539, "symmetry": "B (⊥ b)", "relative_intensity": 18, "raman_active": true, "kinetic_energy": "O 97%", "motion": "stretches Ti–O and V–O"}, {"frequency_cm-1": 553, "symmetry": "A (∥ b)", "relative_intensity": 10, "raman_active": true, "kinetic_energy": "O 99%", "motion": "stretches V–O and Ti–O"}, {"frequency_cm-1": 553, "symmetry": "B (⊥ b)", "relative_intensity": 17, "raman_active": true, "kinetic_energy": "O 96%", "motion": "stretches V–O"}, {"frequency_cm-1": 566, "symmetry": "A (∥ b)", "relative_intensity": 27, "raman_active": true, "kinetic_energy": "O 90%", "motion": "stretches V–O"}, {"frequency_cm-1": 573, "symmetry": "B (⊥ b)", "relative_intensity": 24, "raman_active": true, "kinetic_energy": "O 98%", "motion": "stretches V–O and Ti–O"}, {"frequency_cm-1": 774, "symmetry": "B (⊥ b)", "relative_intensity": 1, "raman_active": true, "kinetic_energy": "O 96%", "motion": "stretches V–O"}, {"frequency_cm-1": 819, "symmetry": "A (∥ b)", "relative_intensity": 0, "raman_active": true, "kinetic_energy": "O 96%", "motion": "stretches V–O and Ti–O"}]}, "ground_state": {"method": "r²SCAN+U", "program": "dft", "energy_above_hull_meV_per_atom": 1, "magnetic_order": "antiferromagnetic"}, "notes_on_the_results": {"notes": ["The Born charges, as means over directions and each element's atoms, are 2.55 for Sr, 7.26 for Ti, 6.37 for V and −3.07 for O. A line's dipole needn't follow from the mean Born charges, since their principal values run from 5.30 to 7.78 for V and from −6.05 to −1.66 for O.", "The remaining notes are on the crystal's structure and ground state.", "The crystal's relaxation began in space group P-3m1 with 15 atoms in the primitive cell, and didn't keep that symmetry."]}, "run_times": {"this_property": ["r²SCAN+U finite-difference Γ-point phonons with their ground state (30 atoms, 120 k-points, spin-polarised): 2.7 h on 16 vCPUs (Intel Xeon).", "r²SCAN+U single point with Berry-phase polarisation, 46 runs (30 atoms, 168 k-points, spin-polarised): 74 s to 4.5 min each on 16 vCPUs, summing to 2.0 h.", "HSE06 single point (30 atoms, 24 k-points, spin-polarised): 8.7 min on 16 vCPUs (Intel Xeon).", "HSE06 DFPT permittivity and Born charges with their ground state (30 atoms, 24 k-points, further k-points of its own for the field's response, spin-polarised): 22 min on 32 vCPUs (Intel Xeon).", "Together these used 88 vCPU-hours."]}}